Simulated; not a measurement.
{"formula": "Na2ZnMn2O6", "space_group": "C2/m", "property": "magnetic ordering temperature, exchange couplings and magnons", "method": {"name": "r²SCAN+U (U = 1.7 eV on Mn) fit to collinear orders' energies, with a classical Monte Carlo", "program": "The DFT code and UppASD 6.0.2", "known_error": "On oxides and fluorides with a U it was mostly too low, and came within a quarter of the measured ordering temperature for 7 of 9 in our first test but only 1 of 11 in a second, where it gave 0.1 to 2 times the measured one, and it was far too high for a ferromagnetic iodide."}, "notes": ["These values belong to the calculated collinear order, which may well not be the real one, and another order would have others.", "The couplings are from the energies of collinear orders, with the relaxed crystal held. 16 runs were made, in cells of up to 22 atoms. The k-meshes have 45 to 100 points.", "The Curie–Weiss temperature is much rougher than an ordering temperature, and can have the wrong sign where couplings compete.", "A coupling's neighbours are the number of such pairs that an atom of its first site has, on average.", "With the same couplings, quantum spins S would have mean-field and Curie–Weiss temperatures (S + 1)/S times as large as these classical ones.", "With a U the couplings and magnons may still be too strong. Classical spins order too low, which can hide that in the temperature.", "The remaining notes are on the crystal's structure and ground state.", "In our tests on oxides, the gap in r²SCAN with a U missed measured ones by 0.5 eV on average, and was about as often too wide as too narrow.", "r²SCAN+U can choose the wrong magnetic order, or give one to a crystal that really has none."], "caution": "Some of these results are doubtful; see the notes after them.", "structure": {"cell": {"a": 5.014, "b": 8.834, "c": 5.643, "beta": 106.19}, "sites": [["Na", "4g", 0, 0.1606, 0], ["Zn", "2c", 0, 0, 0.5], ["Mn", "4h", 0, 0.3346, 0.5], ["O", "4i", 0.2935, 0, 0.3111], ["O", "8j", 0.2368, 0.1826, 0.6902]], "relaxed_in": "r²SCAN+U (U = 1.7 eV on Mn)", "starting_structure": "a calculated one from the Alexandria database"}, "values": {"curie_temperature_K": 26, "mean_field_temperature_K": 66, "curie_weiss_temperature_K": 66, "model_keeps_the_order": true, "magnon_bandwidth_meV": 22, "spin_wave_stiffness_meV_Å2": 7.1, "exchange_stiffness_pJ_per_m": 0.14, "mean_spins_with_what_they_induce_μB": {"Mn": 3.0}, "chief_couplings": [{"pair": "Mn–Mn", "distance_Å": 2.92, "neighbours": 2, "J_meV": 6.58}, {"pair": "Mn–Mn", "distance_Å": 2.92, "neighbours": 1, "J_meV": 4.31}, {"pair": "Mn–Mn", "distance_Å": 5.01, "neighbours": 2, "J_meV": 0.24}, {"pair": "Mn–Mn", "distance_Å": 5.7, "neighbours": 2, "J_meV": 0.05}, {"pair": "Mn–Mn", "distance_Å": 5.8, "neighbours": 2, "J_meV": -0.55}]}, "ground_state": {"method": "r²SCAN+U", "program": "dft", "energy_above_hull_meV_per_atom": 0, "magnetic_order": "ferromagnetic", "kind_of_order_is_decided_in_this_method": false}, "notes_on_the_results": {"notes": ["They are fitted to E = −Σ J e·e over pairs of unit vectors, so a positive J favours parallel spins. There are 7 couplings, out to 5.8 Å, which take in those of longer bonds. Of the couplings, 2 are too small to tell from none, and taken as none. The fit misses the energies by 0.04 meV per spin, where those energies span 16 meV per spin.", "All of one atom's couplings add up to: Mn +17.0 meV.", "In the model this order is stable against every small turn, so no spiral, canting or other order lies lower.", "In one direction its order has next to no stiffness, since its layers or chains are hardly coupled or since couplings cancel, and a lone layer or chain of such spins never quite orders. So the Monte Carlo's figure is only an estimate: the temperature at which the order spreads across the finite sample that was simulated, or across one of its layers. Whether and where the real crystal orders would depend on its anisotropy and on quantum fluctuations, which are left out.", "The magnons are from linear spin-wave theory without anisotropy. Their stiffness is the geometric mean of three principal values that run from 0.94 to 22 meV Å².", "The remaining notes are on the crystal's structure and ground state.", "The magnetic order is undecided, since the lowest states are too close to rank with confidence.", "The gap depends on the order: in r²SCAN+U and on the same k-points, another state, with opposed spins and no net moment, has a gap that is 0.11 eV wider."]}, "run_times": {"this_property": ["r²SCAN+U single point, 11 runs (spin-polarised): from 16 s (11 atoms, 100 k-points) to 26 s (22 atoms, 48 k-points) on 4 vCPUs (Intel Xeon), summing to 4.1 min.", "r²SCAN+U single point, 5 runs (22 atoms, 48 k-points, spin-polarised): 8 to 22 s each on 16 vCPUs (Intel Xeon), summing to 68 s.", "UppASD, classical Heisenberg Monte Carlo temperature scan with the model's ground state and spin waves (2 spins and 9 couplings per cell, supercells of some thousands of spins): 15 s on 16 vCPUs (Intel Xeon).", "Together these used 38 vCPU-minutes."]}}